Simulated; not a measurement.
{"property": "capture of carriers at a defect's level", "host": "wurtzite GaN", "formula": "GaN", "space_group": "P6_3mc", "defect": "an interstitial W", "symbol": "W_i", "level": "(+2/+1)", "method": "Every value is calculated by DFT, and not measured, in our plane-wave PAW DFT code. Each is under its method's name: the screened hybrid HSE06; DD-r²SCAN, which is r²SCAN with a share of 1/ε∞ = 0.184 of unscreened exact exchange; the middle-range hybrid HISS; or plain r²SCAN, whose gap is too narrow. The cell has 156 sites, on r²SCAN's lattice, with one mean-value k-point and smooth cutoffs centred on 480 eV (HSE06 and HISS) and 510 eV (DD-r²SCAN and r²SCAN). Each charge's start came from a search of many sites, shapes and spins in r²SCAN and HSE06. HSE06 relaxed those starts. To find two states that a downhill path joins, one charge's structure is then given the other charge and relaxed. Each method relaxed both states at those spins, and followed each along the line through the minima, with closed shells kept unpolarised. Lower electronic states were searched for at both minima's structures, and not at the other points. The points take a looser SCF tolerance than the default, which moved a test's energy by under 0.2 meV. Where the carrier leaves its orbital on the defect, the difference of the two curves is extended as a straight line. Levels have Kumagai and Oba's correction (Phys. Rev. B 89, 195205), and count from that method's own band edges. The ions beyond the cell are added, as a second vibration that a point charge displaces, to the relaxation energies, Huang–Rhys factors, light, barriers and cross-sections. Cross-sections follow Alkauskas, Yan and Van de Walle (Phys. Rev. B 90, 075202), on each method's anharmonic curves. All take HSE06's electron–phonon coupling with the bands within 26 meV of the edge, uncorrected for the cell's charge, and a point charge's Sommerfeld factor at HSE06's harmonic mean mass. That analysis is by our own code. There is no spin–orbit coupling, dispersion term, vibrational entropy or narrowing of the gap by vibrations.", "lab_check": {"result": "This kind missed most of the marks that were set before it was compared with measurements. Only its levels passed. The figures are HSE06's, mostly for Si, Ge and GaN, and no gate oxide or silicon nitride was checked.", "levels": "Passed in HSE06 and DD-r²SCAN, and missed in the other two. 55 of 57 were found, and missed by 0.13 eV on average (10% of the gap), and by up to 0.67. DD-r²SCAN's missed by 0.13, HISS's by 0.18 and r²SCAN's by 0.28. Differences within a host missed by 0.14 eV, which is 90% of their mean size, though those over 0.2 eV had the right sign in 93% of pairs. The only three in oxides (Ga₂O₃ and ZnO) were all about 0.4 eV too shallow (34 to 71% of their depth). HSE06's gaps of GaN and AlN are 8% too narrow, and the other hybrids' 5 to 16% too wide. Oxides' gaps may be further off.", "relaxation_energies": "Missed. 20 were too large by 0.17 eV on average (53% of the measured mean), as an offset and not a factor, and the other hybrids' were larger still. In GaN about 0.07 eV of that comes from how the measured ones are defined. Changes within a host were good to 28%, and those over 0.1 eV had the right sign in 96% of pairs. Ten phonon energies were 37% too low, largely as they leave out the ions beyond the cell.", "light": "Missed. All 16 energies were too low, by 0.45 eV on average (17%; DD-r²SCAN's missed by 12% and HISS's by 11%) and by up to 1.3 in ZnO, though changes over 0.2 eV within a host all had the right sign. Ten widths in GaN were within 11% on average, but their order was unreliable.", "cross_sections": "Missed badly. 30 of 44 got a value. The 16 that release under three times their relaxation energy were off by a median factor of 10, and by up to 10⁵. The other 14 were off by a median factor of about 6,000, and by up to 10¹⁰ or more, nearly all too low, as were all 7 at attractive centres.", "barriers": "Missed. The cross-sections' own had a value for only 11, which missed by 0.02 eV on average, or as much as their size. Of the 16 classical barriers on the curves, 8 were under 0.1 eV, and the rest were 0.12 to 2.3 eV. So a high barrier or a small cross-section here doesn't show that the real capture is slow."}, "known_error": "A random sample, of 69 levels of 25 defects, was repeated in HSE06 in a cell about twice as large, at one k-point. In gaps over 2 eV the levels moved by 0.3% of the gap on average, the relaxation energies by 1.5% of their mean and the barriers by 5% of theirs. In narrower gaps those were 1.3%, 7% and 27%, the last mostly in a few cases. Cross-sections typically moved under twofold, but at worst by over 10⁵ (in Ge). By the later, fuller set of those repeats, about one in nine distances between the minima, and one in seven Huang–Rhys factors, moved by 10% or more. Searching 26 crossings in all coordinates changed their barriers by about 20% of their mean, and lowered 5 by over 0.1 eV. In a small cell, VASP's HSE06 repeated 172 sums of the two relaxation energies to 0.3% of their mean in the wider gaps, and to 0.5% in the narrower. In one more it ended in another electronic state, and was 55% higher. A barrier that rests on an extended curve is rough. Searching 47 defects again, with three times the random moves, found a state that was over 0.1 eV lower at 5 of their 154 stable charges (3%), all in oxides.", "definitions": "Q is the mass-weighted distance along the straight line from the higher charge's minimum (x = 0) to the lower's (x = 1). A charge's relaxation energy is its energy at the other's structure above its own minimum. Its phonon energy is from the cell's curvature along Q about that minimum, and its Huang–Rhys factor counts the phonons in its relaxation. A barrier on the curves is the least classical energy at which the two states meet, with the carrier at its band's edge. Tunnelling or a crossing off the line can make a real activation energy far lower, and a repulsive centre's field adds to it. Marcus's is (released − λ)²/4λ, for the mean relaxation energy λ, where the two are within twofold. A capture is inverted if it releases more than the final charge's relaxation energy. Light's energies are vertical ones, between the level and that band's edge. They're given where they lie in the gap and both charges keep the carrier on the defect, and don't show that it glows. A width is at half height, for a Gaussian. It takes one vibration along the line for all those in the cell, and so is narrower than they would give wherever soft and stiff ones both take part. A cross-section is for direct capture by many phonons alone, into one final structure, and is the coefficient over √(3kT/m), with the density-of-states mass. It leaves out capture through excited or hydrogen-like states, other vibrations, Auger capture and light, so a real one can be far larger. The carrier is taken to be in its band, though many oxides trap holes by themselves. A host's atom between the sites, with an empty site beside it, has sometimes just swung aside by about 1 Å, with its bonds whole. A small v is a vacancy.", "notes_with_values_in_HSE06_unless_they_name_another_method": ["Some of these results are doubtful; see the notes after them."], "band_gap_eV": {"HSE06": 3.21, "DD-r²SCAN": 3.69, "HISS": 4.06, "r²SCAN": 2.36}, "level_above_valence_band_eV": {"HSE06": 2.83, "DD-r²SCAN": 3.12, "HISS": 3.33, "r²SCAN": 2.26}, "distance_between_the_minima_u½Å": {"HSE06": 2.32, "DD-r²SCAN": 2.26, "HISS": 2.31, "r²SCAN": 2.28}, "longest_move_of_an_atom_Å": {"HSE06": 0.17, "DD-r²SCAN": 0.17, "HISS": 0.17, "r²SCAN": 0.17}, "part_of_each_relaxation_energy_from_ions_beyond_the_cell_eV": 0.14, "states": [{"charge": 2, "net_spin_μB": 2, "structure_in_HSE06": "One Ga lies between the sites, with 3 N at 1.87 to 2.09 Å, 1 W at 2.38 Å and 5 Ga at 2.45 to 2.72 Å. One W lies 0.69 Å from a 4-fold site of Ga, with 4 N at 1.96 to 2.54 Å and 1 Ga at 2.38 Å. Those two atoms are 2.38 Å apart.", "relaxation_energy_eV": {"HSE06": 0.59, "DD-r²SCAN": 0.6, "HISS": 0.65, "r²SCAN": 0.54}, "phonon_energy_meV": {"HSE06": 26, "DD-r²SCAN": 28, "HISS": 29, "r²SCAN": 25}, "Huang_Rhys_factor": {"HSE06": 18.0, "DD-r²SCAN": 18.0, "HISS": 19.0, "r²SCAN": 17.0}}, {"charge": 1, "net_spin_μB": 1, "structure_in_HSE06": "One Ga lies between the sites, with 3 N at 1.87 to 2.19 Å, 1 W at 2.32 Å and 4 Ga at 2.44 to 2.68 Å. One W lies 0.71 Å from a 4-fold site of Ga, with 4 N at 1.99 to 2.61 Å and 1 Ga at 2.32 Å. Those two atoms are 2.32 Å apart. Of the host's other atoms, these have drawn together: N–Ga from 3.23 to 2.31 Å.", "relaxation_is_a_rough_one_from_an_extended_curve_in": "r²SCAN", "relaxation_energy_eV": {"HSE06": 0.53, "DD-r²SCAN": 0.55, "HISS": 0.61, "r²SCAN": 0.49}, "phonon_energy_meV": {"HSE06": 26, "DD-r²SCAN": 27, "HISS": 28, "r²SCAN": 24}, "Huang_Rhys_factor": {"HSE06": 17.0, "DD-r²SCAN": 17.0, "HISS": 18.0, "r²SCAN": 16.0}}], "electron_capture": {"reaction": "W_i(+2) + e⁻ → W_i(+1)", "centre": "attractive", "energy_released_eV": {"HSE06": 0.38, "DD-r²SCAN": 0.57, "HISS": 0.73, "r²SCAN": 0.1}, "barrier_rests_on_an_extended_curve_in": "DD-r²SCAN, HISS and r²SCAN", "barrier_on_the_curves_eV": {"HSE06": 0.01, "DD-r²SCAN": 0.0, "HISS": 0.01, "r²SCAN": 0.08}, "Marcus's_barrier_eV": {"HSE06": 0.01, "DD-r²SCAN": 0.0, "HISS": 0.0, "r²SCAN": 0.08}, "emitted_light_eV": {"HISS": 0.12}, "absorbed_light_that_frees_the_carrier_eV": {"HSE06": 0.97, "DD-r²SCAN": 1.17, "HISS": 1.37, "r²SCAN": 0.65}, "doubts_on_the_cross_section": "A value over 2.1e-13 cm² passes what s-wave scattering allows at 300 K, so it only shows that the capture is very fast.", "direct_multiphonon_cross_section_at_300_K_cm²": {"HSE06": 7.2e-13, "DD-r²SCAN": 1.2e-12, "HISS": 1e-12, "r²SCAN": 3.8e-14}, "its_range_among_the_hybrids_in_decades": 0.2, "in_HSE06": {"coupling_eV_per_u½Å": 0.1, "coupling_taken_at": "W_i(+1)", "Sommerfeld_factor_at_300_K": 15.0, "coefficient_at_300_K_cm³_per_s": 1.9e-05, "cross_section_cm²": {"150 K": 1.6e-12, "450 K": 4.3e-13}, "its_activation_energy_near_300_K_eV": -0.03}}, "hole_capture": {"reaction": "W_i(+1) + h⁺ → W_i(+2)", "centre": "repulsive", "energy_released_eV": {"HSE06": 2.83, "DD-r²SCAN": 3.12, "HISS": 3.33, "r²SCAN": 2.26}, "barrier_on_the_curves_eV": {"HSE06": "over 2.5", "DD-r²SCAN": "over 2.5", "HISS": "over 2.5"}, "Marcus's_barrier_eV": {"HSE06": 2.3, "DD-r²SCAN": "over 2.5", "HISS": "over 2.5", "r²SCAN": 1.48}, "emitted_light_eV": {"HSE06": 2.25, "DD-r²SCAN": 2.52, "HISS": 2.68, "r²SCAN": 1.72}, "its_width_at_0_K_eV": {"HSE06": 0.37, "DD-r²SCAN": 0.38, "HISS": 0.39, "r²SCAN": 0.36}, "absorbed_light_that_frees_the_carrier_eV": {"DD-r²SCAN": 3.67, "HISS": 3.94}, "doubts_on_the_cross_section": "In HSE06 the capture releases over three times its relaxation energy, where one vibration gives far too little, and other routes usually take over. The coupling along the line is very weak, as it is where symmetry forbids it, so other vibrations, or a band just past the edge, may carry the capture.", "direct_multiphonon_cross_section_at_300_K_cm²": {"HSE06": "under 1e-24", "DD-r²SCAN": "under 1e-24", "HISS": "under 1e-24", "r²SCAN": "under 1e-24"}, "in_HSE06": {"coupling_eV_per_u½Å": 0.0034, "coupling_taken_at": "W_i(+2)", "Sommerfeld_factor_at_300_K": 0.0056}}, "agreement_between_methods": {"the_level_lies": {"in the gap's upper half": "HSE06, DD-r²SCAN, HISS and r²SCAN"}, "the_lower_barrier_on_the_curves_is": {"the electron's": "HSE06, DD-r²SCAN, HISS and r²SCAN"}, "the_electron's_capture_is": {"not inverted": "HSE06 and r²SCAN", "inverted": "DD-r²SCAN and HISS"}, "the_hole's_capture_is": {"inverted": "HSE06, DD-r²SCAN, HISS and r²SCAN"}, "range_of_λ_among_the_hybrids_as_percent_of_its_mean": 11}, "atoms_in_HSE06": {"orbital_that_takes_the_carrier": "By Löwdin's projections at x = 0.5 and one k-point, which can make like atoms differ, it has 63% on W1 (mostly d), and 4% on the half of the atoms that is furthest from the defect.", "bonds_and_near_distances_that_change_most_Å_from_+2_to_+1": ["N1–Ga6 2.535 → 2.311", "N6–Ga1 2.086 → 2.187", "Ga1–N5 2.083 → 2.179", "Ga5–Ga1 2.719 → 2.794", "N7–W1 2.538 → 2.611", "Ga4–Ga1 2.616 → 2.678"], "columns": "atom | place at x = 0, in Å from the defect's middle | move to x = 1, in Å | moments at x = 0 and 1, in μB | Bader charges likewise", "nearest_atoms": ["W1 | 0.56 -0.32 -1.00 | -0.06 0.03 -0.02 | 1.42 0.69 | 1.60 1.28", "Ga1 | -0.56 0.32 1.00 | 0.12 -0.07 0.03 | 0.04 0.04 | 1.00 0.88", "N1 | 0.58 -0.34 2.33 | -0.02 0.01 0.17 | 0.05 0.01 | -1.70 -1.70", "N2 | 2.26 -1.30 -1.03 | 0.00 0.00 -0.06 | 0.04 0.00 | -1.65 -1.66", "N3 | 0.65 1.65 -1.15 | 0.01 0.04 0.00 | 0.06 0.06 | -1.64 -1.66", "N4 | -1.11 -1.38 -1.16 | -0.03 -0.02 0.00 | 0.06 0.06 | -1.64 -1.66", "N5 | -2.43 -0.36 1.62 | -0.01 -0.02 0.02 | -0.01 0.00 | -1.70 -1.70", "N6 | -0.90 2.28 1.62 | 0.01 0.02 0.02 | -0.01 0.00 | -1.70 -1.70", "Ga2 | -0.99 -1.50 2.58 | -0.05 -0.01 0.03 | 0.01 0.00 | 1.66 1.65", "Ga3 | 0.80 1.61 2.58 | -0.01 0.05 0.02 | 0.01 0.00 | 1.66 1.65", "N7 | 0.64 -0.36 -3.53 | 0.04 -0.02 -0.08 | 0.06 0.01 | -1.69 -1.69", "Ga4 | -0.98 2.48 -0.42 | 0.01 -0.03 0.03 | 0.01 0.01 | 1.67 1.68", "Ga5 | -2.60 1.50 2.35 | 0.03 -0.02 -0.01 | 0.00 0.00 | 1.67 1.67", "Ga6 | 0.65 -0.38 4.86 | -0.01 0.01 -0.05 | 0.00 0.00 | 1.73 1.74"]}, "curves_in_HSE06": {"columns": "x | Q in u½Å | the cell's energy in eV above its own minimum, of W_i(+2) | of W_i(+1). Brackets mark a point that the curve leaves out, as one charge's electrons are changing their state there or before it, and a dash one that wasn't obtained.", "points": ["-2.41 | -5.60 | 2.515 | –", "-1.75 | -4.06 | 1.389 | –", "-1.15 | -2.66 | 0.601 | –", "-0.56 | -1.30 | 0.142 | (0.666)", "0.00 | 0.00 | 0.000 | 0.391", "0.25 | 0.58 | 0.028 | 0.229", "0.50 | 1.16 | 0.112 | 0.105", "0.75 | 1.74 | 0.251 | 0.027", "1.00 | 2.32 | 0.444 | 0.000", "1.58 | 3.66 | 1.099 | 0.150", "2.14 | 4.98 | 2.042 | 0.618", "2.69 | 6.24 | 3.276 | 1.428", "3.22 | 7.48 | 4.863 | 2.643"]}, "host_crystal": {"primitive_cell_Å": ["3.1839 0.0000 0.0000", "-1.5920 2.7574 0.0000", "0.0000 0.0000 5.1846"], "supercell_matrix": [[3, -1, 1], [-2, -3, 2], [1, -2, -2]], "nearest_image_Å": 12.6, "means_over_directions_in_r²SCAN": {"optical_permittivity": 5.43, "static_permittivity": 9.95, "mean_longitudinal_optical_phonon_meV": 91}, "masses_of_one_band_and_valley_in_HSE06": {"electron": {"density_of_states": 0.2, "harmonic_mean": 0.2}, "hole": {"density_of_states": 1.4, "harmonic_mean": 0.51}}}, "notes_on_the_results": {"notes_with_values_in_HSE06_unless_they_name_another_method": ["This W_i(+1) lies 0.11 eV above the lowest that was found at that charge, and so is metastable. The level between the two charges' lowest states is at 2.73 eV from the valence band's edge."]}, "run_times": ["HSE06 relaxation and search for lower electronic states in our DFT code, 4 runs (157 atoms): 23 to 41 s each on one H100.", "HSE06 in our DFT code: both charges' relaxations, the points of both curves, and the searches for lower electronic states (157 atoms): 226 s on one H100.", "HSE06 relaxation of the perfect supercell, and band edges in the primitive cell, in our DFT code (156 atoms): 19 s on one H200.", "HSE06 electron–phonon couplings with the band edges in our DFT code (157 atoms): 171 s on one H100.", "DD-r²SCAN in our DFT code: both charges' relaxations, the points of both curves, and the searches for lower electronic states (157 atoms): 306 s on one H100.", "DD-r²SCAN relaxation of the perfect supercell, and band edges in the primitive cell, in our DFT code (156 atoms): 17 s on one H200.", "HISS in our DFT code: both charges' relaxations, the points of both curves, and the searches for lower electronic states (157 atoms): 319 s on one H100.", "HISS relaxation of the perfect supercell, and band edges in the primitive cell, in our DFT code (156 atoms): 28 s on one H200.", "r²SCAN in our DFT code: both charges' relaxations, the points of both curves, and the searches for lower electronic states (157 atoms): 1,715 s on 32 vCPUs (Intel Xeon).", "r²SCAN relaxation of the perfect supercell, and band edges in the primitive cell, in our DFT code (156 atoms): 12 s on one H200."]}